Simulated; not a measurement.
{"material": "amorphous Si₆₇P₂₈K₅ oxide", "family": "silicate glasses and oxynitrides", "design": {"base": "Si", "second": "P", "second_percent": 28, "third": "K", "third_percent": 5, "fourth": null, "fourth_percent": 0, "nitrogen": 0}, "nominal_atomic_percent": {"K": 1.63, "O": 67.37, "P": 9.14, "Si": 21.86}, "method": "One cell of this glass, which learned potentials quenched from the melt and DFT then relaxed. One cell's values scatter about the glass's. Springs kept the hot anions from pairing. So fast a quench leaves more disorder than a real glass has, and the composition may really crystallise or unmix. VASP then calculated the cells in r²SCAN+rVV10 at one k-point, without spin. A cell counts as relaxed if no force is over 0.15 eV/Å. A learned potential proposes how the ions follow a strain or a field, and directions in which it slides are pinned. That can leave one cell's modulus a fifth too high. The moduli are Voigt's averages, an upper bound. Neighbours are counted within 1.32 times the cation's usual distance to its three nearest anions, and their means are over the cations. The mean bond length averages each kind of bond's median. The formation energy is from the elements' crystals and molecules, whose runs had their own cutoff and k-meshes, with no correction. The electrons' responses are plain r²SCAN's. The spectrum is of independent electrons on a finer mesh, with the empty bands raised by HSE06's shift. Tauc's line is fitted where α is 30,000 to 200,000 per cm, and no gap is given where it ends well below the cells' lowest transitions. The index is at 633 nm, from ε∞ in a finite field, with that spectrum's dispersion.", "check_against_measurements": {"summary": "Against measurements on dense films and bulk glasses of oxides and oxynitrides, this method's mean error, and its root-mean-square error in a change, were: density 1% low and 5% (45 cases); Young's modulus 18% low and 21% (29 cases); index 1% high and 3% (34 cases); dielectric constant κ 3% low and 37% (76 cases); Tauc gap 13% low and 23% (31 cases, and 1 with no value). Over amorphous materials of all sorts, they were 1% high and 2% for 50 bond lengths, and 1% high and 13% for 53 coordination numbers. No formation energy or thermal conductivity was compared.", "properties": {"density": {"bar": "met", "least_change_taken_as_resolved": "12%"}, "Young's modulus": {"bar": "missed, with an error in a change of 21% (23% among films), against a bar of 11% and 64% for predicting no change", "least_change_taken_as_resolved": "26%"}, "refractive index": {"bar": "missed, with an error in a change of 4.1% among films, against a bar of 3.5% and 19% for predicting no change", "least_change_taken_as_resolved": "7%"}, "dielectric constant κ": {"bar": "missed, with an error in a change of 37% (45% among films), against a bar of 15% and 90% for predicting no change", "least_change_taken_as_resolved": "57%"}, "Tauc gap": {"bar": "missed, with an error in a change of 23%, against a bar of 9% and 39% for predicting no change", "least_change_taken_as_resolved": "26%"}, "mean bond length": {"bar": "missed, with an error in a change of 2.7% among films, against a bar of 2% and 22% for predicting no change", "least_change_taken_as_resolved": "4%"}, "mean coordination number": {"bar": "missed, with an error in a change of 13% (15% among films), against a bar of 10% and 69% for predicting no change", "least_change_taken_as_resolved": "17%"}}}, "atoms_in_the_cell": {"K": 2, "O": 70, "P": 10, "Si": 22}, "density_g_per_cm3": 2.352, "youngs_modulus_gpa": 49.903, "mean_coordination": 4.206, "mean_bond_length_angstrom": 1.734, "formation_energy_ev_per_atom": -2.728, "bulk_modulus_gpa": 33.111, "shear_modulus_gpa": 19.98, "failures": [], "structure_from_the_learned_potential": {"cubic_cell_side_angstrom": 11.408, "positions_angstrom": {"K": [[2.206, 1.106, 3.465], [8.463, 7.235, 10.813]], "O": [[4.52, 7.998, 2.086], [1.785, 6.868, 9.919], [4.643, 1.359, 1.893], [2.374, 1.309, 7.01], [2.57, 4.279, 10.398], [6.896, 0.039, 6.427], [4.159, 10.46, 2.997], [8.514, 3.72, 2.672], [1.867, 2.319, 0.709], [1.193, 9.222, 9.283], [9.677, 9.921, 10.274], [6.545, 3.036, 1.185], [1.553, 4.884, 1.276], [4.345, 7.051, 6.63], [7.642, 6.243, 4.716], [5.662, 8.686, 11.373], [0.597, 4.75, 8.807], [4.567, 0.791, 8.383], [2.703, 3.389, 4.518], [9.541, 4.025, 8.174], [10.577, 3.147, 10.385], [0.751, 8.407, 0.1], [0.631, 4.006, 5.953], [8.255, 4.879, 0.216], [2.571, 5.619, 5.766], [0.496, 11.078, 7.801], [9.104, 10.333, 2.552], [4.313, 11.283, 5.898], [3.645, 8.36, 4.569], [6.305, 10.808, 1.424], [6.577, 5.394, 2.326], [3.097, 5.608, 8.228], [8.701, 7.31, 2.297], [9.771, 1.69, 3.852], [7.054, 3.918, 7.108], [9.399, 11.174, 5.748], [5.443, 2.121, 5.955], [11.011, 6.311, 2.117], [10.04, 6.324, 4.337], [8.616, 11.121, 8.304], [5.158, 6.488, 4.341], [11.214, 10.833, 3.878], [5.991, 8.647, 5.545], [3.972, 3.765, 1.182], [9.12, 6.703, 6.724], [9.845, 1.914, 1.233], [2.832, 10.238, 7.788], [2.077, 11.063, 0.785], [0.097, 0.789, 10.893], [0.194, 1.193, 5.655], [3.151, 8.918, 0.262], [2.599, 0.973, 10.004], [0.093, 2.216, 8.148], [4.624, 4.522, 6.718], [2.07, 8.973, 2.543], [0.044, 10.064, 1.578], [11.14, 3.622, 2.699], [7.251, 10.578, 10.313], [1.008, 8.77, 6.758], [6.142, 4.126, 4.578], [6.075, 0.47, 3.939], [8.714, 1.972, 6.796], [1.263, 5.351, 3.863], [9.097, 4.402, 5.591], [4.739, 10.983, 10.691], [8.95, 0.996, 10.361], [4.263, 6.596, 11.355], [4.88, 2.153, 10.738], [10.716, 8.469, 3.364], [10.76, 7.401, 9.612]], "P": [[10.497, 9.96, 2.75], [8.719, 10.932, 9.858], [1.711, 4.37, 5.024], [1.327, 9.739, 7.791], [9.981, 7.135, 2.961], [4.908, 7.732, 5.247], [8.978, 5.981, 5.475], [0.631, 7.929, 10.054], [3.638, 5.672, 6.825], [4.327, 7.946, 0.491]], "Si": [[5.356, 0.06, 2.552], [1.607, 9.491, 1.041], [10.921, 3.559, 8.855], [10.418, 0.54, 4.769], [5.717, 0.591, 5.504], [9.775, 2.744, 2.619], [4.222, 0.905, 9.964], [0.511, 5.004, 2.483], [5.059, 2.601, 0.899], [3.534, 0.217, 7.274], [3.591, 8.947, 3.034], [1.636, 0.918, 11.307], [8.398, 0.381, 6.844], [6.02, 10.276, 11.331], [0.771, 1.176, 7.155], [2.502, 3.826, 0.539], [5.851, 3.644, 6.069], [6.433, 5.553, 3.885], [8.636, 3.578, 6.945], [10.216, 1.744, 11.1], [1.952, 5.355, 9.391], [7.535, 4.33, 1.461]]}}, "structure_relaxed_by_dft": {"cubic_cell_side_angstrom": 11.45, "positions_angstrom": {"K": [[2.153, 0.992, 3.411], [8.567, 7.285, 11.01]], "O": [[4.564, 8.056, 2.112], [1.789, 6.922, 9.901], [4.667, 1.42, 1.866], [2.376, 1.328, 7.027], [2.544, 4.351, 10.384], [6.905, 0.074, 6.409], [4.206, 10.54, 2.979], [8.42, 3.567, 2.745], [1.856, 2.338, 0.63], [1.209, 9.285, 9.309], [9.703, 9.971, 10.264], [6.519, 3.148, 1.082], [1.483, 4.868, 1.252], [4.306, 7.059, 6.631], [7.719, 6.208, 4.815], [5.696, 8.754, 0.004], [0.489, 4.795, 8.883], [4.569, 0.79, 8.399], [2.681, 3.281, 4.327], [9.534, 3.969, 8.235], [10.603, 3.121, 10.453], [0.818, 8.464, 0.087], [0.867, 3.955, 6.044], [8.456, 4.902, 0.383], [2.798, 5.506, 5.549], [0.507, 11.137, 7.831], [9.177, 10.337, 2.569], [4.318, 11.36, 5.894], [3.714, 8.46, 4.602], [6.342, 10.915, 1.415], [6.644, 5.419, 2.392], [2.887, 5.615, 8.079], [8.732, 7.342, 2.398], [9.817, 1.636, 3.864], [7.114, 3.923, 7.102], [9.42, 11.168, 5.771], [5.438, 2.163, 5.99], [11.042, 6.334, 2.156], [10.102, 6.33, 4.377], [8.583, 11.182, 8.327], [5.278, 6.646, 4.368], [11.263, 10.836, 3.918], [5.985, 8.727, 5.746], [3.934, 3.813, 1.129], [9.25, 6.674, 6.779], [9.847, 1.851, 1.244], [2.833, 10.291, 7.784], [2.074, 11.124, 0.796], [0.077, 0.762, 10.936], [0.161, 1.186, 5.697], [3.203, 8.992, 0.295], [2.587, 0.925, 10.013], [0.096, 2.234, 8.196], [4.683, 4.554, 6.89], [2.119, 9.038, 2.574], [0.074, 10.066, 1.617], [11.066, 3.631, 2.671], [7.283, 10.619, 10.357], [1.001, 8.82, 6.794], [6.062, 4.22, 4.641], [6.08, 0.546, 3.935], [8.765, 1.95, 6.78], [1.205, 5.265, 3.872], [9.212, 4.386, 5.63], [4.766, 11.038, 10.72], [8.975, 0.987, 10.379], [4.292, 6.665, 11.425], [4.837, 2.168, 10.749], [10.782, 8.48, 3.396], [10.808, 7.481, 9.695]], "P": [[10.567, 9.965, 2.781], [8.733, 10.974, 9.868], [1.799, 4.287, 4.959], [1.329, 9.797, 7.814], [10.03, 7.15, 3.017], [4.944, 7.818, 5.323], [9.074, 5.964, 5.533], [0.655, 7.995, 10.085], [3.64, 5.659, 6.785], [4.371, 8.009, 0.522]], "Si": [[5.38, 0.129, 2.536], [1.653, 9.535, 1.059], [10.923, 3.551, 8.924], [10.45, 0.501, 4.806], [5.717, 0.643, 5.505], [9.746, 2.685, 2.63], [4.214, 0.899, 9.979], [0.454, 4.979, 2.473], [5.038, 2.666, 0.854], [3.538, 0.231, 7.276], [3.647, 9.021, 3.059], [1.625, 0.912, 11.32], [8.41, 0.365, 6.845], [6.049, 10.345, 11.375], [0.772, 1.202, 7.187], [2.465, 3.859, 0.481], [5.857, 3.683, 6.127], [6.483, 5.613, 3.946], [8.684, 3.552, 6.958], [10.235, 1.713, 11.152], [1.879, 5.399, 9.369], [7.577, 4.338, 1.517]]}}, "run_times": ["melt and quench on the learned potential PET-MAD-S 1.6 (with VASP's single points, to correct its pressure), 6 runs (96 to 104 atoms): 4,687 to 5,685 s each on 4 vCPUs (AMD EPYC).", "r²SCAN+rVV10 relaxation in VASP, 6 runs (96 to 104 atoms): 238 to 661 s each on 16 vCPUs (AMD EPYC, Intel Xeon).", "r²SCAN response to a field in VASP, 4 runs (96 to 104 atoms): 1,009 to 2,187 s each on 16 vCPUs (AMD EPYC, Intel Xeon).", "r²SCAN response to a field in VASP (again, by damped steps, as the Born charges had missed their sum rule), 2 runs (96 to 99 atoms): 2,075 to 3,168 s each on 16 vCPUs (AMD EPYC).", "r²SCAN+rVV10 force constants in VASP, 4 runs (96 to 104 atoms): 474 to 941 s each on 16 vCPUs (AMD EPYC, Intel Xeon).", "r²SCAN+rVV10 elastic constants in VASP, 6 runs (96 to 104 atoms): 637 to 1,464 s each on 16 vCPUs (AMD EPYC, Intel Xeon).", "HSE06 levels in VASP, 4 runs (96 to 104 atoms): 86 to 222 s each on 16 vCPUs (AMD EPYC).", "r²SCAN optical spectrum in VASP, 4 runs (96 to 104 atoms): 399 to 569 s each on 16 vCPUs (AMD EPYC, Intel Xeon)."]}